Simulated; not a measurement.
{"property": "binding energies and charge levels of a defect pair", "host": "diamond", "formula": "C", "space_group": "Fd-3m", "defect": "Mg on a site of C next to Mg on a site of C", "symbol": "Mg_C–Mg_C", "method": "The defects' values and the gaps are calculated by DFT, and not measured. The main ones are the hybrid HSE06's, with r²SCAN's beside them where those were obtained. The program is the DFT code, a plane-wave PAW code, at 420 eV, with one mean-value k-point in each supercell. In every functional the cell is held at r²SCAN's lattice, and the host's sites and the distances between them are r²SCAN's. At each charge r²SCAN relaxed many starts in the small cell (sites, bonds made or broken, spins and random moves), and the best of those in the main cell. HSE06 then relaxed the best few at the charges that might be stable, with further starts where a carrier might settle on one atom. In the main cell the lowest states' energies add r²SCAN's change from that k-point to a 2×2×2 mesh. Charged cells have Kumagai and Oba's correction (Phys. Rev. B 89, 195205), by our own code, with the static permittivity. Band edges are the perfect crystal's in the same functional, a hybrid's from a coarse mesh plus r²SCAN's change to a fine one, and they aren't shifted to the measured gap. As a check of the size, r²SCAN's lowest structures were relaxed again in the large cell. There is no spin–orbit coupling, dispersion term or vibrational energy. Each run's spin is collinear and fixed. Open shells with no net spin were tried only on dangling bonds in a covalent crystal, or where some moments had turned over by themselves. Holes on separate anions were mostly tried only with parallel spins, so their net spin is undecided.", "known_error": "Against 60 measured levels of pairs, most of them in Si and none a deep one in an oxide, this method's HSE06 missed by 0.09 eV on average and by at most 0.42, so close levels or spins may be in the wrong order, and 14 of the 60 came out metastable or at or beyond a band's edge. Against 18 measured binding energies HSE06 missed by 0.21 eV on average and by at most 0.74, nearly always binding too strongly. Other functionals' values weren't checked against measurements. Levels in wide-gap oxides and nitrides are probably less sure, since they move with the share of exact exchange. The large cell moved about 95% of r²SCAN's levels and bindings by 0.09 eV or less, though it tends to move a layered host's further. Searching 61 defects again, with three times the random moves, found a lower state in HSE06 for 5 of them, by 0.2 to 0.5 eV, and at 7 of 183 stable charges.", "definitions": "The two parts are nearest neighbours of their kinds of site, and an interstitial lies beside its partner or on an atom beside it. A binding energy is the separate parts' energy less the pair's, so it's positive where they attract. At a fixed charge the parts share it in the cheapest way that their counted states allow, which may leave a hole (h⁺) or an electron (e⁻) to the crystal. At a given Fermi level each has its own stable charge, and electrons come and go at that level. A neutral defect is the lowest of its neutral state and its charged ones with their carriers given to the crystal, at the band's edge or self-trapped. Each charge has the lowest sites, shape and spin that were found for it, so a level may join states on unlike sites. Levels are thermodynamic. Stable charges, structures and unlabelled values are HSE06's. A level at or just beyond an edge is of a localised state, and may lie inside the real gap, above all where HSE06's is too narrow. Another functional's values are for the same charges, from its own valence band, and may lie outside its own gap. They're left out where no such state was obtained in it, or its lowest isn't counted. A state isn't counted if a carrier has over 30% of its weight spread on the far half of the atoms, so shallow, hydrogen-like levels are missing, and such a donor or acceptor shows as charged across the gap. Nor is one in which the host breaks down at an extreme charge, by joining its anions with more holes than the parts bring or by further atoms leaving their sites, though most that have a milder charge's shape do count, as do most pairs with v_O at +2. Such states weren't searched in full. A state's energy is its cell's less the perfect cell's, with its electrons exchanged at the valence band's top and no reservoir for its atoms. Its nearest atoms are in Å from its middle. An atom's moment is the spin in its share of the cell, which can be a neighbour's dangling bond's. A small v is a vacancy.", "notes_with_values_in_HSE06_unless_they_name_another_method": ["Some of these results are doubtful; see the notes after them."], "band_gap_eV": {"HSE06": 5.3, "r2SCAN": 4.36}, "binding_energies": {"at_fixed_charge": [{"reaction": "Mg_C(+1) + Mg_C(+1) → Mg_C–Mg_C(+2)", "binding_eV": {"HSE06": 3.1, "r2SCAN": 2.97, "r2SCAN_in_the_large_cell": 3.1}}, {"reaction": "Mg_C(-1) + Mg_C(-1) → Mg_C–Mg_C(-2)", "binding_eV": {"HSE06": 4.4, "r2SCAN": 4.16, "r2SCAN_in_the_large_cell": 4.12}}], "by_fermi_level_in_HSE06": [{"fermi_level": "the valence band's top", "reaction": "Mg_C(+1) + Mg_C(+1) → Mg_C–Mg_C(+2)", "binding_eV": {"HSE06": 3.1}}, {"fermi_level": "mid-gap", "reaction": "Mg_C(-1) + Mg_C(-1) → Mg_C–Mg_C(-2)", "binding_eV": {"HSE06": 4.4}}, {"fermi_level": "the conduction band's bottom", "reaction": "Mg_C(-2) + Mg_C(-2) → Mg_C–Mg_C(-2) + 2 e⁻", "binding_eV": {"HSE06": -0.37}}], "between_neutral_defects_in_HSE06": {"binding_eV": {"HSE06": 2.42}, "with_their_carriers_in_the_crystal": []}}, "stable_charges_in_HSE06": [2, -2], "charge_transition_levels": [{"transition": "(+2/-2)", "above_valence_band_eV": {"HSE06": 1.38, "r2SCAN": 0.99, "r2SCAN_in_the_large_cell": 1.03}, "below_conduction_band_in_HSE06_eV": 3.92}], "levels_of_metastable_charges_between": [{"transition": "(+2/+1)", "above_valence_band_eV": {"HSE06": 2.06, "r2SCAN": 1.7}, "below_conduction_band_in_HSE06_eV": 3.25}, {"transition": "(+1/0)", "above_valence_band_eV": {"HSE06": 1.25, "r2SCAN": 0.86}, "below_conduction_band_in_HSE06_eV": 4.05}, {"transition": "(0/-1)", "above_valence_band_eV": {"HSE06": 2.17, "r2SCAN": 1.69}, "below_conduction_band_in_HSE06_eV": 3.13}, {"transition": "(-1/-2)", "above_valence_band_eV": {"HSE06": 0.06, "r2SCAN": -0.3}, "below_conduction_band_in_HSE06_eV": 5.25}], "parts_alone": {"Mg_C": {"stable_charges_in_HSE06": [1, 0, -1, -2], "charge_transition_levels": [{"transition": "(+1/0)", "above_valence_band_eV": {"HSE06": 1.32, "r2SCAN": 0.88, "r2SCAN_in_the_large_cell": 0.88}, "below_conduction_band_in_HSE06_eV": 3.99}, {"transition": "(0/-1)", "above_valence_band_eV": {"HSE06": 2.1, "r2SCAN": 1.68, "r2SCAN_in_the_large_cell": 1.69}, "below_conduction_band_in_HSE06_eV": 3.2}, {"transition": "(-1/-2)", "above_valence_band_eV": {"HSE06": 2.92, "r2SCAN": 2.5, "r2SCAN_in_the_large_cell": 2.5}, "below_conduction_band_in_HSE06_eV": 2.38}]}}, "states": [{"method": "HSE06, with r²SCAN's change to the finer mesh in its energy", "charge": 3, "stable_for_fermi_levels_eV": null, "net_spin_μB": 3, "structure": "One Mg lies between the sites, with 9 C at 1.84 to 2.09 Å and 1 Mg at 2.19 Å. One Mg lies 0.53 Å from a 4-fold site of C, with 8 C at 1.99 to 2.55 Å and 1 Mg at 2.19 Å. A 4-fold site of C is empty, 1.17 Å from the Mg and 1.02 Å from the Mg. Those two atoms are 2.19 Å apart. Its largest moments, in μB, are 0.49 on C, 0.42 on C, 0.42 on C, 0.37 on C, 0.30 on C and -0.26 on C.", "energy_eV": {"HSE06": -3327.754}, "of_which_Kumagai_Oba_correction_eV": 2.825}, {"method": "HSE06, with r²SCAN's change to the finer mesh in its energy", "charge": 2, "stable_for_fermi_levels_eV": [0.0, 1.38], "net_spin_μB": 4, "structure": "One Mg lies between the sites, with 9 C at 1.84 to 2.09 Å and 1 Mg at 2.20 Å. One Mg lies 0.51 Å from a 4-fold site of C, with 8 C at 1.98 to 2.59 Å and 1 Mg at 2.20 Å. A 4-fold site of C is empty, 1.16 Å from the Mg and 1.03 Å from the Mg. Those two atoms are 2.20 Å apart. Its largest moments, in μB, are 0.46 on C, 0.43 on C, 0.42 on C, 0.42 on C, 0.35 on C and 0.35 on C.", "energy_eV": {"HSE06": -3328.562}, "of_which_Kumagai_Oba_correction_eV": 1.37, "nearest_atoms": ["Mg 0.65 -0.65 0.63", "Mg -0.63 0.63 -0.61", "C 0.99 1.14 0.98", "C -1.14 -0.99 0.99", "C 1.84 -1.84 -0.11", "C 1.00 -1.00 -1.16", "C -0.11 -1.84 1.83", "C 1.84 0.11 1.83", "C -1.94 1.94 0.09", "C 0.09 1.92 -1.93", "C -1.92 -0.09 -1.93", "C 0.86 -2.71 0.85", "C 2.71 -0.86 0.85", "C 0.86 -0.86 2.70"], "next_state_found": {"method": "HSE06", "higher_by_eV": {"HSE06": 1.78}, "net_spin_μB": 0, "structure": "One Mg lies 0.79 Å from a 4-fold site of C, with 11 C at 1.82 to 2.58 Å and 1 Mg at 2.02 Å. One Mg lies 0.80 Å from a 4-fold site of C, with 11 C at 1.82 to 2.58 Å and 1 Mg at 2.02 Å. Those two atoms are 2.02 Å apart. Its largest moments, in μB, are 0.53 on C, 0.53 on C, -0.53 on C, -0.53 on C, 0.14 on C and -0.14 on C. With opposed moments it may be a broken-symmetry stand-in, in which case the true spin state and the gaps to other spins may differ."}}, {"method": "HSE06, with r²SCAN's change to the finer mesh in its energy", "charge": 1, "stable_for_fermi_levels_eV": null, "net_spin_μB": 1, "structure": "One Mg lies between the sites, with 8 C at 1.82 to 2.09 Å and 1 Mg at 1.94 Å. One Mg lies between the sites, with 10 C at 1.85 to 2.59 Å and 1 Mg at 1.94 Å. A 4-fold site of C is empty, 1.19 Å from the Mg and 1.20 Å from the Mg. Those two atoms are 1.94 Å apart. Its largest moments, in μB, are -0.54 on C, 0.42 on C, 0.42 on C and 0.41 on C. With opposed moments it may be a broken-symmetry stand-in, in which case the true spin state and the gaps to other spins may differ.", "energy_eV": {"HSE06": -3326.505}, "of_which_Kumagai_Oba_correction_eV": 0.395}, {"method": "HSE06, with r²SCAN's change to the finer mesh in its energy", "charge": 0, "stable_for_fermi_levels_eV": null, "net_spin_μB": 0, "structure": "One Mg lies between the sites, with 8 C at 1.84 to 2.26 Å and 1 Mg at 1.92 Å. One Mg lies between the sites, with 8 C at 1.84 to 2.26 Å and 1 Mg at 1.92 Å. A 4-fold site of C is empty, 1.07 Å from the Mg and 1.37 Å from the Mg. A 4-fold site of C is empty, 1.37 Å from the Mg and 1.07 Å from the Mg. The two empty sites are 1.54 Å apart. Those two atoms are 1.92 Å apart. Its largest moments, in μB, are -0.51 on C and 0.51 on C. With opposed moments it may be a broken-symmetry stand-in, in which case the true spin state and the gaps to other spins may differ.", "energy_eV": {"HSE06": -3325.252}, "of_which_Kumagai_Oba_correction_eV": 0}, {"method": "HSE06, with r²SCAN's change to the finer mesh in its energy", "charge": -1, "stable_for_fermi_levels_eV": null, "net_spin_μB": 1, "structure": "One Mg lies between the sites, with 8 C at 1.83 to 2.25 Å and 1 Mg at 1.92 Å. One Mg lies between the sites, with 8 C at 1.83 to 2.25 Å and 1 Mg at 1.92 Å. A 4-fold site of C is empty, 1.41 Å from the Mg and 1.01 Å from the Mg. A 4-fold site of C is empty, 1.01 Å from the Mg and 1.41 Å from the Mg. The two empty sites are 1.54 Å apart. Those two atoms are 1.92 Å apart. Its largest moments, in μB, are 0.23 on C and 0.23 on C.", "energy_eV": {"HSE06": -3323.082}, "of_which_Kumagai_Oba_correction_eV": 0.194}, {"method": "HSE06, with r²SCAN's change to the finer mesh in its energy", "charge": -2, "stable_for_fermi_levels_eV": [1.38, 5.3], "net_spin_μB": 0, "structure": "One Mg lies between the sites, with 9 C at 1.81 to 2.12 Å and 1 Mg at 2.12 Å. One Mg lies 0.49 Å from a 4-fold site of C, with 6 C at 1.94 to 2.31 Å and 1 Mg at 2.12 Å. A 4-fold site of C is empty, 1.07 Å from the Mg and 1.05 Å from the Mg. Those two atoms are 2.12 Å apart.", "energy_eV": {"HSE06": -3323.026}, "of_which_Kumagai_Oba_correction_eV": 0.961, "nearest_atoms": ["Mg 0.61 -0.61 0.61", "Mg -0.61 0.61 -0.61", "C -1.13 -0.98 0.98", "C 0.98 1.13 0.98", "C 0.98 -0.98 -1.13", "C 1.84 0.10 1.84", "C -0.10 -1.84 1.84", "C 1.84 -1.84 -0.10", "C -1.88 -0.13 -1.88", "C 0.13 1.88 -1.88", "C -1.88 1.88 0.13", "C 0.87 -0.87 2.71", "C 2.71 -0.87 0.87", "C 0.87 -2.71 0.87"]}, {"method": "HSE06, with r²SCAN's change to the finer mesh in its energy", "charge": -3, "stable_for_fermi_levels_eV": null, "net_spin_μB": 1, "structure": "One Mg lies between the sites, with 9 C at 1.79 to 2.25 Å and 1 Mg at 2.15 Å. One Mg lies 0.47 Å from a 4-fold site of C, with 8 C at 1.93 to 2.60 Å and 1 Mg at 2.15 Å. A 4-fold site of C is empty, 1.08 Å from the Mg and 1.07 Å from the Mg. Those two atoms are 2.15 Å apart. Of the host's other atoms, these have drawn apart: C–C from 1.54 to 2.23 Å. Its largest moments, in μB, are 0.48 on C and 0.20 on C.", "energy_eV": {"HSE06": -3316.248}, "of_which_Kumagai_Oba_correction_eV": 2.337}], "search": {"charges_tried": [-6, -5, -4, -3, -2, -1, 0, 1, 2, 3, 4], "r2SCAN_relaxations_in_the_small_cell": 411, "r2SCAN_relaxations_in_the_main_cell": 67, "HSE06_relaxations": 25}, "host_crystal": {"lattice": "relaxed in r²SCAN", "primitive_cell_Å": ["0.0000 1.7800 -1.7800", "-1.7800 -1.7800 0.0000", "0.0000 1.7800 1.7800"], "atoms_Å": ["C -1.3350 0.4450 -1.3350", "C -0.4450 1.3350 1.3350"], "static_permittivity_in_r2SCAN_xx_yy_zz": [5.8, 5.8, 5.8], "supercells": {"small": {"atoms": 96, "nearest_image_Å": 8.7}, "main": {"atoms": 216, "nearest_image_Å": 10.7, "matrix": [[-3, 0, 3], [-3, 0, -3], [-3, -6, -3]], "k_point": [0.23, -0.23, -0.25]}, "large": {"atoms": 512, "nearest_image_Å": 14.2}}}, "notes_on_the_results": {"notes_with_values_in_HSE06_unless_they_name_another_method": ["Mg_C–Mg_C(+2) was, in r²SCAN, 0.43 eV lower with its parts further apart, which isn't counted.", "Mg_C–Mg_C(+2) was, in HSE06, 0.31 eV lower with its parts further apart, which isn't counted.", "Mg_C–Mg_C(+2) moves, in r²SCAN, by -0.22 eV in the large cell, so its energy isn't converged with the size.", "Mg_C–Mg_C(0) has another spin within 0.1 eV, so its spin is undecided.", "The search of Mg_C–Mg_C(+2) was cut short, or few of its relaxations ended as this defect, so a lower state may be missing."]}, "run_times": ["search of many r²SCAN relaxations, four at a time, in the small cell, 13 runs (96 atoms): 120 to 909 s each on 16 vCPUs (AMD EPYC).", "r²SCAN relaxation, in the main cell, 71 runs: 29 to 227 s each on 8 vCPUs (AMD EPYC, Intel Xeon).", "HSE06 band edges, in the primitive cell (2 atoms): 8 s on 32 vCPUs (AMD EPYC).", "r²SCAN band edges, in the primitive cell, 2 runs (2 atoms): 6 to 27 s each on 32 vCPUs (AMD EPYC).", "HSE06 relaxation, in the main cell, 26 runs: 4 to 19 s each on one H100.", "r²SCAN single point, in the main cell on 2×2×2 k-points, 38 runs: 34 to 322 s each on 16 vCPUs (AMD EPYC, Intel Xeon).", "r²SCAN single point, in the main cell, 10 runs: 31 to 273 s each on 8 vCPUs (AMD EPYC, Intel Xeon).", "r²SCAN relaxation, in the large cell: 44 s on 32 vCPUs (AMD EPYC).", "r²SCAN relaxation, in the large cell, 2 runs: 5 to 9 s each on one H100."]}